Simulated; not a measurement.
{"property": "core-level binding energies and their shifts (XPS)", "surface": "amorphous SiO₂ with 4.1 OH per nm²", "species": "Zr(NEtMe)4 (tetrakis(ethylmethylamido)zirconium), adsorbed whole. No atom of it is within bonding distance of the surface. It accepts 2 hydrogen bonds.", "structure_from": "r²SCAN+rVV10 in our DFT code relaxed it, after a search with a learned potential. It's a structure in which the adsorbate stays whole, but not the lowest. In that functional it lies at -1.51 eV from the clean slab and the free adsorbate.", "series": ["Core levels after adsorption of compounds of Zr on amorphous SiO₂ with 4.1 OH per nm², changing the ligands", "Core levels after adsorption of Zr(NEtMe)4 on hydroxylated amorphous oxides, changing the oxide", "Core levels after adsorption of Zr(NEtMe)4 on hydroxylated SiO₂, changing its form and face", "Core levels after adsorption of Zr(NEtMe)4 on the metals, nitrides and oxides that meet in selective deposition, changing the surface", "Core levels after adsorption of Zr(NEtMe)4 on amorphous SiO₂, changing how the surface is ended"], "slab": "The slab was cut from a glass that the learned potential PET-MAD-S 1.6 quenched from the melt, and that r²SCAN+rVV10 relaxed to zero stress. Its lower part is held, and the cut bonds there are capped with H or OH. That potential chose which silanols to condense, and annealed the top, and r²SCAN+rVV10 then chose among several forms. Here its cell has 60 O, 29 Si, 44 H, Zr, 12 C and 4 N in all, on 1.45 nm², which makes 0.69 of the added species per nm². This is one patch of 1.5 nm² of one glass, whose sites differ from each other and from other patches'. It has strained small rings, and hollows about 5 Å deep. The clean face is metastable, as a rearranged form of a slab of 101 atoms lies about 1.6 eV lower in r²SCAN+rVV10.", "definition": "A binding energy is the energy that takes one electron out of that atom's core shell, with the other electrons relaxed and the nuclei held, as in the main line of an X-ray photoelectron spectrum (XPS). It counts from the clean face's vacuum level, with the substrate's own lines held where they are on the clean face, as spectra are aligned in practice. A measured spectrum counts from the sample's Fermi level, and so lies several eV lower, so it's the distances between the lines here, the substrate's included, that compare with one. A shift is this line less the other, so that a positive one is a higher binding energy. Its initial-state part is the change in the depth of the shell's Kohn–Sham level without a hole, and its final-state part is the rest, which is negative where the hole is better screened. Satellites, multiplets and vibrations are left out.", "method": "Plane-wave PAW DFT in VASP 6.6.1, in r²SCAN, HSE06 and PBEsol, all on that one structure, with a cutoff of 450 eV, real-space projectors, Gaussian smearing of 0.05 eV, the Γ point, and the Coulomb kernel cut off across the vacuum. The PAW files are O, Si_GW, H, Zr_sv, C and N_GW. Each energy is the difference of two self-consistent total energies, with and without the hole (ΔSCF). The hole is spherical and has no spin, and the rest of the core is frozen. The runs have no spin. The electron leaves the slab. Our own classical correction turns the thin slab, with a hole in every cell, into a thick solid with one hole. It treats the hole as a charge in a layered dielectric (after Komsa and Pasquarello, Phys. Rev. Lett. 110, 095505, 2013), whose permittivity is the slab's own answer to a field in r²SCAN. With a hole the bands' fillings are held, with few or no empty bands, so VASP's warnings of too few bands and of their order are expected. The energy is minimised until a step gains under 3 meV, or for at most 16 steps (twice, if those still gain over 30), in PBEsol from the ground state's orbitals, and then in each other functional from the last one's. That aims at the state which grows out of the ground state, though where the hole pulls an empty level down, electrons can drift into it. Charges are Bader's, from critic2, and count the hole's own. They're only a rough guide to a shift, since a hole makes its atom's basin swell, and the border between two atoms of one element moves easily. So a species' gain of Bader electrons overstates what the hole draws from the slab, most of all where its atom is bonded to the surface. A bond here is a distance within about 0.4 Å of the sum of two covalent radii.", "scale": "The calculation gives only differences, so each functional is made to match one measured line of each element, which no shift depends on: Zr 3d5/2 at 178.8 eV from the Fermi level in zirconium (as given by the X-Ray Data Booklet), with HSE06 made to match r²SCAN on ZrCl4 gas instead; N 1s at 405.52 eV in NH3 gas (as given by Jana and Herbert, 2023); C 1s at 290.84 eV in CH4 gas (as given by Wang and Chong, 2025); O 1s at 539.9 eV in H2O gas (as given by Ozaki et al., 2016); Si 2p3/2 at 107.1 eV in SiH4 gas (our estimate from the 107.3 eV that Ozaki et al., 2016 give for Si 2p, which we take for the doublet's centre). ", "known_errors": "Our lab check was on OH, water and small molecules on oxides, half of them on TiO₂. r²SCAN missed 14 measured shifts between two lines of one element in one sample by 0.30 eV on average, or 11% of their mean size (HSE06 by 0.31 eV and PBEsol by 0.29 eV), and by 1.1 at most, and had the right sign in 14 of the 14 of 0.2 eV or more. It missed 4 distances between lines of unlike elements by 0.34 eV on average, or 0.16% (HSE06 by 0.26 eV and PBEsol by 0.53 eV), and by 0.5 at most. That met our own marks. It had no case like this one, with such a species on this sort of substrate, so these values' errors may be larger. A transition metal's own line in a compound is less sure: r²SCAN missed 6 measured shifts of Ti, Cr, Fe and Co between gases by 0.45 eV on average, or 18% (HSE06 by 0.30 eV). The scale of Zr is set in a metallic crystal, and carries over to other materials less well. On such scales r²SCAN's binding energies of gases were off from measurements by -0.1 to +0.1 eV for Sn, -1.2 to -0.3 eV for Ti, -1.1 to -0.3 eV for Cr, +0.3 to +0.4 eV for Fe and +0.2 to +0.9 eV for Co (at most 0.3%), and no other element was tested. A distance between such a line and another element's has that error too, and shifts between like compounds should be surer. On the molecules by which we chose the PAW files, r²SCAN's shifts differed on average from those of all-electron PySCF, whose whole core relaxes, by 0.05 eV for Zr (2%; 4 molecules; 0.05 eV in the final-state part alone), 0.04 eV for N (1%; 8 molecules; 0.02 eV in the final-state part alone), 0.05 eV for C (1%; 10 molecules; 0.03 eV in the final-state part alone), 0.03 eV for O (2%; 8 molecules; 0.05 eV in the final-state part alone) and 0.18 eV for Si (7%; 6 molecules; 0.11 eV in the final-state part alone). In tests on a few insulators and semiconductors, a line moved by 0.03 eV on average and 0.16 at most with the holes twice as far apart, at the same coverage (21 holes, in PBEsol); by 0.03 eV on average and 0.10 at most with a thicker slab (9 holes, in PBEsol); by 0.01 eV on average and 0.08 at most with a finer k-mesh (15 holes, in PBEsol); by 0.03 eV on average and 0.13 at most with a cutoff of 600 eV and exact projectors (9 holes, in r²SCAN). Between our thin slabs of one compound, the distance of the substrate's own lines from each other varies by up to about 0.4 eV (0.7 in SrTiO₃). No shift of a surface species from a free molecule was checked against measurements, and such a one also has the error of the face's vacuum level. The lines are for this coverage, and include the field of the species in the other cells. In three PBEsol tests outside metals, a quarter of the coverage moved a line by 0.14 to 0.37 eV, or 14 to 27% of the species' change to the vacuum level. A line also depends on its structure: bonds 0.02 Å shorter moved one molecule's Hf 4f by 0.22 eV.", "substrate": {"about": "Its own lines are of a hole on one atom near the clean slab's middle, which is only 5 Å under its outermost atoms, moved by their initial-state shifts to the mean of that element's atoms there.", "binding_energy_eV": {"Si 2p3/2": {"r²SCAN": 108.86, "HSE06": 108.91, "PBEsol": 108.59}, "O 1s": {"r²SCAN": 538.2, "HSE06": 538.17, "PBEsol": 538.16}}, "standard_deviation_of_those_atoms'_levels_in_r²SCAN_eV": {"Si": 0.18, "O": 0.16}, "electronic_permittivity_in_the_slab's_middle_in_r²SCAN": 2.3, "change_of_the_vacuum_level_from_the_clean_face's_in_r²SCAN_eV": -0.9}, "lines": [{"line": "Zr 3d5/2", "atom": "Zr1", "which_is": "Zr in Zr(NEtMe)4 (which has no bond to the surface), bonded to 4 N", "atoms_like_it_with_itself": 1, "bond_lengths_ang": {"N": [2.02, 2.04, 2.11, 2.16]}, "height_over_the_clean_face's_outermost_heavy_atom_ang": 2.2, "binding_energy_eV": {"r²SCAN": 186.0, "HSE06": 186.02, "PBEsol": 185.69}, "shifts": [{"from": "free Zr(NEtMe)4's Zr bonded to 4 N", "eV": {"r²SCAN": 0.85, "HSE06": 0.87, "PBEsol": 0.82}, "initial-state_part_in_r²SCAN_eV": 1.42, "final-state_part_in_r²SCAN_eV": -0.57}], "in_r²SCAN": {"bader_charge_without_and_with_the_hole_e": [2.33, 2.23], "species'_gain_of_bader_electrons_with_the_hole": 0.09, "correction_for_the_hole's_images_already_included_eV": 2.6}}, {"line": "N 1s", "atom": "N2", "which_is": "N in Zr(NEtMe)4 (which has no bond to the surface), bonded to 2 C and Zr", "atoms_like_it_with_itself": 4, "bond_lengths_ang": {"C": [1.46, 1.46], "Zr": [2.11]}, "hydrogen_bonds": ["accepted from O, 1.71 Å from the H"], "height_over_the_clean_face's_outermost_heavy_atom_ang": 2.0, "binding_energy_eV": {"r²SCAN": 403.38, "HSE06": 403.44, "PBEsol": 403.53}, "shifts": [{"from": "free Zr(NEtMe)4's N bonded to 2 C and Zr", "eV": {"r²SCAN": 0.73, "HSE06": 0.77, "PBEsol": 0.7}, "initial-state_part_in_r²SCAN_eV": 1.23, "final-state_part_in_r²SCAN_eV": -0.5}], "in_r²SCAN": {"bader_charge_without_and_with_the_hole_e": [-1.32, -1.22], "species'_gain_of_bader_electrons_with_the_hole": 0.11, "range_of_the_like_atoms'_initial-state_shifts_from_this_one_eV": [-0.08, 0.08], "correction_for_the_hole's_images_already_included_eV": 2.58}}, {"line": "C 1s", "atom": "C3", "which_is": "C in Zr(NEtMe)4 (which has no bond to the surface), bonded to 2 H, N and C", "atoms_like_it_with_itself": 4, "bond_lengths_ang": {"H": [1.1, 1.1], "N": [1.47], "C": [1.52]}, "height_over_the_clean_face's_outermost_heavy_atom_ang": 0.0, "binding_energy_eV": {"r²SCAN": 290.92, "HSE06": 290.96, "PBEsol": 290.87}, "shifts": [{"from": "free Zr(NEtMe)4's C bonded to 2 H, N and C", "eV": {"r²SCAN": 0.14, "HSE06": 0.14, "PBEsol": 0.08}, "initial-state_part_in_r²SCAN_eV": 0.89, "final-state_part_in_r²SCAN_eV": -0.75}], "in_r²SCAN": {"bader_charge_without_and_with_the_hole_e": [0.37, -0.76], "species'_gain_of_bader_electrons_with_the_hole": 0.07, "range_of_the_like_atoms'_initial-state_shifts_from_this_one_eV": [-0.17, 0.15], "correction_for_the_hole's_images_already_included_eV": 2.48}}, {"line": "C 1s", "atom": "C4", "which_is": "C in Zr(NEtMe)4 (which has no bond to the surface), bonded to 3 H and N", "atoms_like_it_with_itself": 4, "bond_lengths_ang": {"H": [1.09, 1.1, 1.1], "N": [1.47]}, "height_over_the_clean_face's_outermost_heavy_atom_ang": 1.9, "binding_energy_eV": {"r²SCAN": 291.03, "HSE06": 291.06, "PBEsol": 290.97}, "shifts": [{"from": "free Zr(NEtMe)4's C bonded to 3 H and N (the mean of 4 such atoms, at 290.77 eV in r²SCAN, which lie from 290.72 to 290.89)", "eV": {"r²SCAN": 0.26, "HSE06": 0.26, "PBEsol": 0.22}, "initial-state_part_in_r²SCAN_eV": 0.79, "final-state_part_in_r²SCAN_eV": -0.53}], "in_r²SCAN": {"bader_charge_without_and_with_the_hole_e": [0.28, -0.76], "species'_gain_of_bader_electrons_with_the_hole": 0.07, "range_of_the_like_atoms'_initial-state_shifts_from_this_one_eV": [-0.03, 0.27], "correction_for_the_hole's_images_already_included_eV": 2.56}}, {"line": "C 1s", "atom": "C5", "which_is": "C in Zr(NEtMe)4 (which has no bond to the surface), bonded to 3 H and C", "atoms_like_it_with_itself": 2, "bond_lengths_ang": {"H": [1.09, 1.09, 1.09], "C": [1.52]}, "height_over_the_clean_face's_outermost_heavy_atom_ang": 1.9, "binding_energy_eV": {"r²SCAN": 290.1, "HSE06": 290.12, "PBEsol": 290.09}, "shifts": [{"from": "free Zr(NEtMe)4's C bonded to 3 H and C", "eV": {"r²SCAN": 0.02, "HSE06": 0.03, "PBEsol": 0.02}, "initial-state_part_in_r²SCAN_eV": 0.62, "final-state_part_in_r²SCAN_eV": -0.6}], "in_r²SCAN": {"bader_charge_without_and_with_the_hole_e": [-0.04, -1.1], "species'_gain_of_bader_electrons_with_the_hole": 0.05, "correction_for_the_hole's_images_already_included_eV": 2.56}}, {"line": "C 1s", "atom": "C6", "which_is": "C in Zr(NEtMe)4 (which has no bond to the surface), bonded to 3 H and C", "atoms_like_it_with_itself": 2, "bond_lengths_ang": {"H": [1.09, 1.09, 1.09], "C": [1.53]}, "height_over_the_clean_face's_outermost_heavy_atom_ang": 5.4, "binding_energy_eV": {"r²SCAN": 290.63, "HSE06": 290.66, "PBEsol": 290.63}, "shifts": [{"from": "free Zr(NEtMe)4's C bonded to 3 H and C", "eV": {"r²SCAN": 0.53, "HSE06": 0.54, "PBEsol": 0.53}, "initial-state_part_in_r²SCAN_eV": 0.97, "final-state_part_in_r²SCAN_eV": -0.44}], "in_r²SCAN": {"bader_charge_without_and_with_the_hole_e": [0.08, -1.07], "species'_gain_of_bader_electrons_with_the_hole": 0.06, "range_of_the_like_atoms'_initial-state_shifts_from_this_one_eV": [0.0, 0.08], "correction_for_the_hole's_images_already_included_eV": 2.83}}], "agreement_of_the_functionals": {"shifts_whose_sign_they_agree_on": 4, "shifts_whose_sign_they_disagree_on": 0, "other_shifts_within_0.1_eV_of_zero_in_one_or_more": 2, "their_mean_span": "0.04 eV, or 10% of the shifts' mean size"}, "structure": {"about": "In Å, with z along the outward normal. The atoms with lines are numbered, and the rest of the species and the slab's nearest atoms follow.", "cell_ang": [[12.048, 0.0, 0.0], [-0.184, 12.041, 0.0], [0.0, 0.0, 27.0]], "atoms": ["Zr1 0.00 0.00 0.00", "N2 -2.04 -0.53 -0.13", "C3 1.26 1.83 -2.18", "C4 0.46 3.06 -0.27", "C5 2.13 -3.73 -0.26", "C6 2.31 1.23 3.24", "C 1.38 0.08 2.85", "N 0.29 0.48 1.96", "C -0.73 1.27 2.62", "H 2.77 1.67 2.35", "H 1.78 2.02 3.77", "H 3.10 0.86 3.89", "H 0.95 -0.37 3.76", "H 1.95 -0.70 2.36", "H -1.56 1.48 1.94", "H -1.15 0.74 3.49", "H -0.36 2.24 2.97", "C 1.53 -2.63 -1.12", "N 1.44 -1.34 -0.45", "C 2.73 -0.67 -0.31", "H 1.53 -3.89 0.63", "H 3.15 -3.49 0.05", "H 2.18 -4.66 -0.83", "H 2.15 -2.50 -2.03", "H 0.54 -2.91 -1.46", "H 3.39 -1.17 0.40", "H 2.59 0.35 0.09", "H 3.25 -0.57 -1.26", "C -1.56 -2.81 0.72", "C -2.59 -1.70 0.55", "C -3.03 0.53 -0.21", "H -0.69 -2.46 1.28", "H -1.23 -3.18 -0.25", "H -1.98 -3.64 1.27", "H -3.45 -2.09 -0.02", "H -2.98 -1.40 1.53", "H -2.59 1.45 -0.60", "H -3.46 0.75 0.78", "H -3.87 0.26 -0.86", "C 1.07 0.64 -3.10", "N 0.28 1.85 -1.08", "H 1.82 0.66 -3.90", "H 0.08 0.65 -3.56", "H 1.19 -0.31 -2.57", "H 1.15 2.76 -2.76", "H 2.29 1.86 -1.79", "H 0.33 3.96 -0.89", "H 1.45 3.10 0.19", "H -0.29 3.10 0.52", "H -0.98 2.33 -1.93", "H -1.91 -1.19 -1.70", "H -3.59 2.36 -2.49", "O -5.80 0.31 -2.20", "H -5.45 1.22 -2.31", "O -1.76 2.76 -2.48", "O 0.83 2.09 -5.78", "O -0.70 5.21 -2.91", "O -8.18 -3.89 -3.42", "O 1.06 -0.59 -6.15", "O -1.70 -1.71 -2.54", "O 1.07 4.69 -4.67", "O -10.48 -5.05 -3.48", "O -2.23 -0.67 -4.94", "Si -9.39 -4.28 -4.41", "O -4.51 2.53 -2.76", "O -9.98 -2.92 -5.09", "Si 0.28 3.62 -5.63", "O -4.19 -1.46 -3.48", "Si 0.40 0.80 -6.71", "Si -1.70 4.03 -3.46", "O -6.72 -1.79 -3.41", "Si -5.60 -0.63 -3.49", "O -1.20 3.60 -4.98"]}, "run_times": ["the ground state of a slab in VASP, in PBEsol and then r²SCAN and then HSE06, with its answer to a field (150 atoms): 1,656 s on 16 vCPUs (AMD EPYC).", "a core hole of a slab in VASP, in PBEsol and then r²SCAN and then HSE06, 6 runs (150 atoms): 603 to 1,314 s each on 16 vCPUs (AMD EPYC)."]}